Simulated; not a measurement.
{"film": "amorphous Sn–Zn oxide (Sn:Zn = 1:1)", "defect": "one H in an oxygen vacancy", "series": "Single H atoms in oxygen vacancies in amorphous Sn–Zn oxide (Sn:Zn = 1:1), from site to site", "method": "Plane-wave PAW DFT in our DFT code, at the one k-point (¼, ¼, ¼) and at the film's own fixed lattice. r²SCAN found the structures, with the middle of a smooth cutoff at 330 eV in the searches and then at 540 eV. HSE06, DD-PBE0 and HISS are single points at those structures, at 510 eV. DD-PBE0 has 1/ε∞ = 0.263 of exact exchange, by the film's calculated ε∞, and HISS is a double range-separated hybrid. An even number of electrons was relaxed without spin, and then tested for a lower magnetic state in r²SCAN, but in the hybrids only at saddles with a narrow gap. \"HSE06, relaxed\" is no single point, but has each structure converged again in HSE06. At each charge DFT relaxed starting structures about the site, and for a full shell that stayed there a learned potential proposed more. The lowest form at the site was taken, which needn't be the lowest in the cell. Where hops were searched, it then settled, step by step, into any lower minimum that it reaches with its electrons kept, either over less than 0.2 eV or, if that minimum is no hop away, by a way no higher than its lowest hop. Values are for the settled form unless they say otherwise. Only forms with the H on metal were searched, and a hydroxyl beside trapped electrons may lie lower, as one did by 1.1 eV in r²SCAN in a cell of amorphous SnO₂. Further electrons count as the defect's if a metal within 4.2 Å of the H has a good share of them, so their trap may be a new bond beside it. Some starts at −1 moved metals, an O or the H by 1 to 3 Å to make room for one, and how fast such a form arises is unknown. The learned potential followed up only the first round of those starts, and only where that gave a new or lower form. A formation energy has the Fermi level at the conduction edge, counts O from ½O₂ and H from ½H₂ at rest, and has Kumagai and Oba's correction for a charge's images. A level (q/q′) is the Fermi level at which those charges tie. Levels are counted from the same method's conduction edge in the perfect cell, with its atoms at rest, so a negative one is in the gap and a positive one in the band. That edge is at Γ, from a 2×2×2 mesh. Electrons that spread over more than a quarter of the atoms are the band's, and give no value. Atoms' shares and charges, lengths and harmonic wavenumbers are r²SCAN's. A free energy adds the ideal gas and three modes for each atom that comes or goes, and no other change in the film's vibrations or edges. To see whether the glass itself had relaxed, each full shell's form was undone, with any missing O put back in the best of up to 25 holes. A form one hop away wasn't, and may include such a gain. It's the end of one of the lowest few hops, and others may end lower. A metal counts as bonded to O and to H within 2.6 and 2.35 Å for Sn and 2.5 and 2.25 Å for Zn. A bond to O is broken or made if it passes that by 0.15 Å on both sides. Coordinates are in Å from the O, the vacant site, the H or the middle of two H.", "film's_making": "The film is modelled by 6 cubic and periodic cells of 155 atoms, with no surface and no hydrogen of their own. They're fully oxidised (Sn at +4, Zn at +2), so no cation dopes them, and they have no carriers. A learned potential cooled each from a melt, at 30 K/ps from 1,900 to 700 K, at no pressure. Its cations began mixed at random, and cells so small can't show whether they would separate. r²SCAN relaxed the cells to zero pressure, though a cube keeps a shear stress, mostly of 1 to 2 GPa, and aged them: it put a vacancy (neutral, and +2) or a proton at each O, or a hydride beside each metal atom, relaxed, undid that and relaxed again, and kept forms that were over 0.04 eV lower with no O–O or metal–metal bond. A wider search can still find lower ones. A sputtered or ALD film isn't made so, and its structure may differ.", "known_errors": "A random sample of defects was repeated, across some tens of amorphous oxides of In or Sn with various other cations. At the same structures, 34 r²SCAN levels differed in VASP by 0.03 eV, and 70 formation energies by 0.05 (root mean squares; 2 and 4% of the gap). From each method's conduction edge, 136 levels lay on average 0.53 eV higher in r²SCAN than in the RPA with G₀W₀'s edge, and 0.38 higher in HSE06 (20 and 14% of G₀W₀'s gap). DD-PBE0's and HISS's differed from the RPA's by 2 and 4% of it (root mean squares), though their gaps are 19 and 23% wider. None of those was a one-electron level, or that of a hydroxyl's own search. The following tests are of the same methods in amorphous In–Ga–Zn oxides, and not in this film. At 34 sites r²SCAN's search was repeated with twice the effort and another seed. Of their 60 forms, 49 kept their energy within 0.05 eV. Seven came out lower, by up to 0.4 eV (about 30% of r²SCAN's gap), and four higher, by up to 0.75. Forms in five compositions were relaxed again in cells eight times as large, in r²SCAN at the lower cutoff and with no new search. Some bare vacancies then gave their electrons to the band, and fell by 0.4 to 1.5 eV (30% of r²SCAN's gap or more), so the small cell can hold forms that a film wouldn't. They were all three neutral ones whose filled level lay within 0.3 eV of the conduction edge, three of 13 from there to 0.7, and seven of nine at +1 within 0.6, but none of 13 deeper forms. With electrons kept at the defect, 39 levels moved by 0.05 eV (root mean square; 4% of that gap), and 81 formation energies by 0.06, but 20 others, in which more than five atoms move over 0.5 Å, by 0.18 (15%). Those tests were made before starts that rearrange the film were added at −1. With about twice the starts, that form's energy then stayed within 0.05 eV at 11 of 16 sites, fell at two, by up to 0.7 eV (about half of r²SCAN's gap), and rose at three, by up to 0.5. In cells eight times as large, 20 forms with two electrons trapped beside one H were relaxed again too. Five of the nine whose filled level lay over r²SCAN's conduction edge or within 0.3 eV of it gave them to the band, but none of 11 deeper ones. With their electrons kept, their levels moved by 0.05 eV (root mean square; 3% of r²SCAN's gap).", "lab_check": "Nothing that this method gives for defects in this film has been checked against measurements. Against six measured amorphous oxides with Sn or Mg, HSE06's gaps were on average 31% too narrow, and HISS's and DD-PBE0's 12 and 15% off (root mean squares). What follows is of the same method in oxides of In, Ga and Zn alone. We found no measured thermodynamic level or formation energy of this defect in an amorphous film, so those and their trends with composition are unchecked. In crystalline ZnO, r²SCAN makes H on an O site a shallow donor, as is observed. Five of hydrogen's harmonic wavenumbers in crystalline ZnO and In₂O₃ were 5.3% from measured ones in r²SCAN (root mean square, with the stretches' anharmonicity taken out), which just misses our bar of 5%. This defect's two were 8% low and 5% high. HSE06's gap of amorphous InGaZnO₄ is 21% under measured ones, and DD-PBE0's and HISS's are 8 to 9% over.", "cell": {"atoms": "Sn31 Zn31 O93", "side_Å": 12.39, "film's_density_g/cm³": 6.2}, "site": "cell 2, site 108 (SnZn2), an O that was chosen at random, apart from its cell's others, but its defect then led to a lower form of the cell, in which it needn't be a typical one", "that_O_in_the_perfect_film": {"its_metals_(and_how_many_O_each_has)": "Zn at 1.93 Å (5 O), Zn at 1.96 Å (5 O), Sn at 1.96 Å (5 O)", "Bader_charge_e": -1.23, "electron's_potential_energy_over_the_mean_at_O_eV": 0.57, "atoms_within_3.5_Å_xyz": "O 0.00 0.00 0.00; Zn -0.64 1.33 1.25; Zn 0.87 1.03 -1.42; Sn -1.26 -1.41 -0.52; O 0.15 2.72 -0.31; O -2.50 0.91 -0.96; O -0.49 -1.40 -2.45; O -0.10 0.11 2.88; O -1.91 -1.66 1.40; O 2.44 -0.25 -1.56; O 2.51 -1.10 1.39; Zn 1.95 0.27 2.59; O -2.67 1.42 1.66"}, "cell's_gap_eV": {"r²SCAN": 1.09, "HSE06": 2.2, "DD-PBE0": 3.02, "HISS": 3.12, "HSE06, relaxed": 2.28}, "calculated_static_permittivity_in_the_correction": 13.5, "charges": [{"charge": "+1", "starting_structures": "27, of which 1 went to another place or bonding", "hydrogen_is": "H on metal", "hydrogen": [{"nearest_O_Å": 2.625, "its_metals": "Sn at 1.74 Å (4 O)", "Bader_charge_e": -0.35}], "from_the_chosen_site_Å": 0.29, "film's_change": {"furthest_move": "Zn by 1.28 Å", "move_over_0.5_Å": "2 Zn and 2 O", "bonds_broken": "1 Sn–O and 2 Zn–O", "bonds_made": "2 Zn–O"}, "atoms_within_3.5_Å_xyz": "H 0.00 0.00 0.00; Sn -1.19 -1.17 -0.50; Zn 1.15 1.31 -1.43; Zn -0.53 1.90 1.36; O 0.61 2.55 -0.04; O -0.41 -1.16 -2.43; O -1.89 -1.37 1.43; O 2.35 -0.17 -1.44; O -2.38 1.24 -0.89; O -0.04 0.52 2.81; O 2.49 -0.80 1.42; O -0.73 -3.20 -0.62; Zn 1.99 0.59 2.66", "H's_wavenumbers_cm⁻¹": [1736, 734, 551], "formation_energy_eV": {"r²SCAN": 2.17, "HSE06": 2.1, "DD-PBE0": 2.47, "HISS": 2.68, "HSE06, relaxed": 2.15}, "of_which_the_images'_correction_in_r²SCAN_eV": 0.09, "a_lower_form_one_hop_away": {"hop": "from H on metal to a hydroxyl", "barrier_in_r²SCAN_eV": 0.79, "formation_energy_eV": {"r²SCAN": 1.82, "HSE06": 1.81, "DD-PBE0": 2.21, "HISS": 2.61, "HSE06, relaxed": 1.86}}, "to_add_for_a_free_energy_eV": {"note": "Those two gases can't be in equilibrium together. In H₂, water sets a far lower potential for O, which wasn't calculated."}}, {"charge": "0", "starting_structures": "11, of which 6 gave electrons to the conduction band", "hydrogen_is": "H on metal", "hydrogen": [{"nearest_O_Å": 2.522, "its_metals": "Sn at 1.78 Å (5 O), Zn at 2.06 Å (4 O)", "Bader_charge_e": -0.41}], "trapped_electrons": {"of_the_highest_filled_level": "Sn with 5 O has 28% (and gains 0.54 e)"}, "from_the_chosen_site_Å": 0.28, "film's_change": {"furthest_move": "O by 2.15 Å", "move_over_0.5_Å": "6 O, 2 Zn and 1 Sn", "bonds_broken": "4 Sn–O and 3 Zn–O", "bonds_made": "3 Sn–O and 4 Zn–O"}, "trapped_electrons'_Kohn–Sham_level_eV": {"r²SCAN": -0.12, "HSE06": -0.65, "DD-PBE0": -1.41, "HISS": -1.22, "HSE06, relaxed": -0.76}, "formation_energy_eV": {"r²SCAN": 3.13, "HSE06": 3.14, "DD-PBE0": 3.19, "HISS": 3.61, "HSE06, relaxed": 3.14}}, {"charge": "−1", "starting_structures": "116, of which 58 gave electrons to the conduction band, 5 went to another place or bonding and 5 trapped their charge elsewhere in the film", "hydrogen_is": "H on metal", "hydrogen": [{"nearest_O_Å": 2.557, "its_metals": "Sn at 1.79 Å (5 O), Zn at 2.10 Å (4 O)", "Bader_charge_e": -0.42}], "trapped_electrons": {"of_the_highest_filled_level": "Sn with 4 O has 28% (and gains 0.98 e), Zn with 4 O has 6% (and gains 0.09 e)", "closest_of_those_metals": "Sn–Zn at 2.69 Å, against 2.98 in the perfect film"}, "from_the_chosen_site_Å": 0.24, "film's_change": {"furthest_move": "O by 2.15 Å", "move_over_0.5_Å": "6 O and 2 Zn", "bonds_broken": "3 Sn–O and 3 Zn–O", "bonds_made": "3 Sn–O and 4 Zn–O"}, "atoms_within_3.5_Å_xyz": "H 0.00 0.00 0.00; Sn -1.27 -1.16 -0.48; Zn 1.01 1.27 -1.34; Zn -0.57 1.80 1.48; O 0.49 2.51 0.05; O -0.42 -1.23 -2.32; O -1.79 -1.35 1.45; O -2.41 0.99 -0.84; O 2.40 -0.03 -1.49; O 1.37 -1.38 2.23; O -0.23 0.55 3.06; O -0.77 -3.26 -0.45; Sn -0.46 -1.64 2.98; Zn 1.82 0.41 2.92; O 0.06 1.66 -3.06", "H's_wavenumbers_cm⁻¹": [1581, 767, 641], "trapped_electrons'_Kohn–Sham_level_eV": {"r²SCAN": -0.14, "HSE06": -0.71, "DD-PBE0": -1.45, "HISS": -1.21, "HSE06, relaxed": -0.85}, "formation_energy_eV": {"r²SCAN": 3.34, "HSE06": 3.09, "DD-PBE0": 2.77, "HISS": 3.12, "HSE06, relaxed": 3.04}, "of_which_the_images'_correction_in_r²SCAN_eV": 0.01, "to_add_for_a_free_energy_eV": {"note": "Those two gases can't be in equilibrium together. In H₂, water sets a far lower potential for O, which wasn't calculated."}}], "level_(+1/−1)_from_the_conduction_edge_eV": {"r²SCAN": 0.59, "HSE06": 0.49, "DD-PBE0": 0.15, "HISS": 0.22, "HSE06, relaxed": 0.44}, "that_level_with_the_lower_forms_one_hop_away_eV": {"r²SCAN": 0.76, "HSE06": 0.64, "DD-PBE0": 0.28, "HISS": 0.26, "HSE06, relaxed": 0.59}, "stable_charge_at_the_conduction_edge,_before_any_hop": {"r²SCAN": "+1", "HSE06": "+1", "DD-PBE0": "+1", "HISS": "+1", "HSE06, relaxed": "+1"}, "those_methods_agree_on_it": true, "formation_energy_of_this_site's_vacancy_with_no_H,_before_any_settling_elsewhere,_by_charge_eV": {"+2": {"r²SCAN": 2.46, "HSE06": 2.6, "DD-PBE0": 3.35, "HISS": 3.71, "HSE06, relaxed": 2.69}, "0": {"r²SCAN": 2.65, "HSE06": 2.42, "DD-PBE0": 2.47, "HISS": 2.87, "HSE06, relaxed": 2.42}}, "energy_of_filling_it_from_H₂,_for_each_H,_with_electrons_at_the_conduction_edge_eV": {"from charge 0 to +1": {"r²SCAN": -0.48, "HSE06": -0.32, "DD-PBE0": 0.0, "HISS": -0.18, "HSE06, relaxed": -0.27}, "from charge +2 to +1": {"r²SCAN": -0.29, "HSE06": -0.5, "DD-PBE0": -0.88, "HISS": -1.03, "HSE06, relaxed": -0.54}}, "notes": ["Adding this defect and undoing it lowered the cell by 0.09 eV in r²SCAN, so the search began again from the lower cell, in which the chosen O may have moved, and all values are counted from that.", "At charge 0, in r²SCAN, the highest filled level lies over the conduction edge or within 0.6 eV of it, so in a larger cell the band may take its electrons.", "At charge −1, in r²SCAN, the highest filled level lies over the conduction edge or within 0.3 eV of it, so in a larger cell the band may take its electrons.", "At charge −1, the film doesn't go back once the defect is undone, but in r²SCAN stays 0.36 eV over where it began."], "note_on_the_runs": "A run of rough relaxations has up to four, with the time of all and the steps of the longest.", "run_times": ["rough r²SCAN relaxations of a search, in our DFT code, 118 runs (155 atoms): 44 to 4,174 s each on 4 vCPUs (AMD EPYC, AMD EPYC 9755, Intel Xeon).", "relaxations with a learned potential, and not DFT, 4 runs (155 atoms): 4 to 6 s each on one shared H100.", "r²SCAN relaxation and single point, in our DFT code, 9 runs (155 atoms): 179 to 731 s each on 8 vCPUs (AMD EPYC, AMD EPYC 9755, Intel Xeon).", "single points in HSE06, DD-PBE0, HISS, with the search for lower states, in our DFT code, 6 runs (155 atoms): 38 to 161 s each on one H100.", "HSE06 relaxation and single point, in our DFT code, 6 runs (155 atoms): 20 to 62 s each on one H100.", "r²SCAN force constants by finite differences, in our DFT code, 3 runs (155 atoms): 148 to 317 s each on 8 vCPUs (AMD EPYC, AMD EPYC 9755).", "the molecule O₂ in each method, in our DFT code (2 atoms): 215 s on 8 vCPUs (AMD EPYC).", "the molecule H₂ in each method, in our DFT code (2 atoms): 148 s on 8 vCPUs (AMD EPYC).", "single points in r²SCAN, HSE06, DD-PBE0, HISS, with the search for lower states, in our DFT code (155 atoms): 110 s on one H100.", "single points in HSE06, with the search for lower states, in our DFT code (155 atoms): 34 s on one H100."]}